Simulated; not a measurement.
{"formula": "Sr8Ca3", "space_group": "C2/m", "property": "plasma frequency and Fermi velocity", "method": {"name": "r²SCAN", "program": "The DFT code and BoltzTraP2 26.3.1", "known_error": "In our tests on 28 metals, its plasma frequencies missed the measured ones by 13% in the median and were mostly too high, most of all in the magnets Fe and FeSn, at 1.7 and 2.6 times the measured."}, "notes": ["BoltzTraP2 interpolated the bands from 5968 irreducible k-points. The sums over the Fermi surface are at 300 K, without spin–orbit coupling. The plasma frequency is Drude's, unscreened. All electrons are taken to have one mean free path λ, which isn't calculated. Correlations that make electrons heavier are left out.", "These are the figures of the magnetic order that is given, and can change much with that order."], "caution": "The crystal's structure or ground state is in some doubt; see the notes after the results.", "structure": {"cell": {"a": 13.349, "b": 5.924, "c": 15.234, "beta": 105.23}, "sites": [["Sr", "4i", 0.1814, 0, 0.2735], ["Sr", "4i", 0.2732, 0, 0.9089], ["Sr", "4i", 0.366, 0, 0.5448], ["Sr", "4i", 0.4539, 0, 0.1828], ["Ca", "2a", 0, 0, 0], ["Ca", "4i", 0.0907, 0, 0.6333]], "relaxed_in": "r²SCAN", "starting_structure": "a calculated one from the Alexandria database"}, "values": {"plasma_frequency_eV": 2.95, "rms_fermi_velocity_1e5_m_per_s": 4.47, "resistivity_times_mean_free_path_1e-16_ohm_m2": 28.1, "lowest_plasma_frequency_eV": 2.84, "highest_plasma_frequency_eV": 3.07, "resistivity_times_mean_free_path_along_best_axis_1e-16_ohm_m2": 26.5, "resistivity_times_mean_free_path_along_worst_axis_1e-16_ohm_m2": 29.8, "spin_polarisation_of_current_percent": 10}, "ground_state": {"method": "r²SCAN", "program": "dft", "energy_above_hull_meV_per_atom": 24, "magnetic_order": "ferromagnetic", "kind_of_order_is_decided_in_this_method": false}, "notes_on_the_results": {"notes": ["The plasma frequency is 3.07 eV along b, 2.94 at 3° from c and 2.84 at 3° from the normal to the bc plane, with a root mean square of 2.95.", "The resistivity times λ is 26.5 × 10⁻¹⁶ Ω m² along b, 28.1 at 11° from [10−1] and 29.8 at 4° from [101], with a harmonic mean of 28.1.", "The mean plasma frequency is 2.18 eV for the majority spin and 1.98 eV for the minority spin, which add in squares. In these sums the two spins have 0.33 and 0.55 states per eV and atom, with root-mean-square velocities of 5.44 and 3.79 × 10⁵ m/s. With one relaxation time, the current's spin polarisation is 10%, in favour of the majority spin.", "The remaining notes are on the crystal's structure and ground state.", "The magnetic order is undecided, since the lowest states are too close to rank with confidence. DFT often gives a metal weak moments that the real one lacks, so this one's may not be real."]}, "run_times": {"this_property": ["r²SCAN single point with band energies, 18 runs (11 atoms, 180 k-points, spin-polarised): from 78 s (bands at 41 k-points) to 3.4 min (bands at 994 k-points) on 16 vCPUs (AMD EPYC), summing to 41 min.", "BoltzTraP2, band interpolation and Boltzmann transport, 5 runs (11 atoms, 26 bands): from 5 s (41 irreducible k-points) to 35 s (2,130 irreducible k-points) on 4 vCPUs (AMD EPYC), summing to 62 s.", "BoltzTraP2, band interpolation and Boltzmann transport (11 atoms, 26 bands, 5,968 irreducible k-points): 2.6 min on 32 vCPUs (AMD EPYC).", "Together these used 12 vCPU-hours."]}}